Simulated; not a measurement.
{"formula": "Hf2Ni2Sn", "space_group": "P4/mbm", "property": "optical response and colour of a metal", "method": {"name": "r²SCAN", "program": "dft", "known_error": "In our tests on 21 metals, its reflectance near 633 nm missed the measured one by 4 percentage points in the median, but by 19 to 28 in copper, TiN and AuAl₂, and in an earlier test by 38 in VN."}, "notes": ["The spectrum is that of independent particles, without local fields or spin–orbit coupling. The free electrons' damping isn't calculated, but taken as 0.1 eV. The transitions between bands are smeared by 0.1 eV, and their lifetimes, which would smooth peaks and dips, are left out.", "A reflectance is a flat surface's at normal incidence, and the colour is that of its mirror reflection in daylight. They and ε are means over polarisations. The film is free-standing and has that mean ε, and the sunlight is AM1.5G. The sphere is far smaller than the wavelength, and a value for a range is a mean over photon energy.", "The lowest plasmon is taken as the first energy at which ε₁ rises through zero with an ε₂ under 2, or under 5 if that zero is sharp. The strongest peak of energy loss can lie far higher. Over 8 eV ε₁ often grazes zero, so the plasmon can be many eV wide, and another zero could have counted. Its energy hasn't been tested against measurement.", "The remaining notes are on the crystal's structure and ground state.", "A real form can lie above another if it is made at high pressure or temperature. DFT can also misrank two forms, as r²SCAN puts rutile above anatase, and hcp Co above bcc."], "values": {"unscreened_plasma_energy_of_free_electrons_eV": 3.91, "least_unscreened_plasma_energy_over_polarisations_eV": 2.43, "polarisation_of_plasmon_and_onset": "along c", "lowest_plasmon_eV": 16.76, "interband_onset_eV": null, "reflectance_percent": {"450 nm": 51, "550 nm": 53, "633 nm": 55, "650 nm": 55}, "permittivity_at_633_nm": {"ε1": 6.7, "ε2": 23}, "interband_ε2": {"0.5 eV": 20, "0.75 eV": 32, "1 eV": 38, "1.25 eV": 39, "1.5 eV": 25, "2 eV": 24, "3 eV": 18, "5 eV": 10}, "colour_CIELAB": {"L*": 78, "a*": 0, "b*": 3, "C*": 3}, "sunlight_absorbed_by_an_opaque_piece_percent": 42, "daylight_through_a_10_nm_film_percent": 19, "width_of_hyperbolic_range_eV": 0.19, "absorption_of_a_small_sphere_in_water_um2_per_um3": {"400 to 700 nm": 13, "700 to 1350 nm": 3.9}, "mean_interband_ε2_from_800_to_2500_nm": 32}, "structure": {"cell": {"a": 7.024, "c": 3.378}, "sites": [["Hf", "4g", 0.1658, 0.6658, 0], ["Ni", "4h", 0.374, 0.874, 0.5], ["Sn", "2b", 0, 0, 0.5]], "relaxed_in": "r²SCAN", "starting_structure": "a calculated one from the Materials Project"}, "ground_state": {"method": "r²SCAN", "program": "dft", "energy_above_hull_meV_per_atom": 41, "magnetic_order": "none"}, "notes_on_the_results": {"notes": ["The free electrons' plasma energy is 3.91 eV (2.4 across c and 5.8 along c). The plasmon is given for light polarised along c, where the crystal conducts best. That polarisation's ε₁ first rises through zero at 2.15 eV, but with an ε₂ of 12 that is too damped to count as a plasmon. The lowest zero that is sharp, or has little loss, is the plasmon at 16.76 eV.", "Up to 8 eV, the mean ε₂ of the transitions between bands has a local peak of 38 at 1.2 eV. For light polarised along c, the ε₂ of the transitions between bands is already over 1 at 0.3 eV, the lowest energy that is looked at, so no onset is given. A clear window, in which it stays under 1 just above the plasmon, is looked for only where the plasmon lies under 5 eV.", "At 633 nm, by axis, ε is 12 + 29i across c and −4.2 + 12i along c.", "The absorption of a small sphere of it in water has no strong, clear peak between 0.5 and 5 eV, but rises to 52 μm² per μm³ by 5 eV. The sphere's plasmon needs ε₁ near −3.5 and a small ε₂.", "From 0.48 eV to 0.67 eV the crystal is hyperbolic: ε₁ is negative for one polarisation and positive for another, and in both larger in size than ε₂. The loss matters least at 0.57 eV, where ε is 31 + 20i across c and −73 + 46i along c. Its lower end is set by the positive ε₁, and just beyond it ε is 19 + 20i across c. Its upper end is set by the negative ε₁, and just beyond it ε is −40 + 40i along c.", "The remaining notes are on the crystal's structure and ground state.", "Another structure of this formula, one from the Materials Project in space group P4_2/mnm, lies 11 meV per atom below the crystal."]}, "run_times": {"this_property": ["r²SCAN single point with independent-particle optics (10 atoms, 350 k-points, 90 empty bands): 39 min on 4 vCPUs (AMD EPYC)."]}}